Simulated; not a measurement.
{"formula": "GdYO2Br2", "space_group": "P4mm", "property": "magnetic ground state among collinear orders", "method": {"name": "r²SCAN+rVV10", "program": "dft", "known_error": "On compounds whose moments are Gd's in our tests, it told rightly whether a magnet has a net moment or is an antiferromagnet in 74 of 88, and gave a net moment to 14 of the 68 antiferromagnets. Its competing phases and elements may have used any of our builds. Put on one zero, their energies agreed within 0.13 meV per atom in nine of ten, but about one magnetic run in fifty ended in another state."}, "notes": ["The moments are spins alone, and a site's is that within a sphere whose radius is about 0.4 of its atom's shortest bond.", "The gap in r²SCAN+rVV10 is typically 20 to 30% too narrow, by our tests."], "caution": "Some of these results are doubtful; see the notes after them.", "structure": {"cell": {"a": 3.857, "c": 8.168}, "sites": [["Gd", "1a", 0, 0, 0], ["Y", "1b", 0.5, 0.5, 0.2802], ["O", "2c", 0.5, 0, 0.1438], ["Br", "1a", 0, 0, 0.479], ["Br", "1b", 0.5, 0.5, 0.804]], "relaxed_in": "r²SCAN+rVV10", "starting_structure": "a calculated one from the Open Quantum Materials Database"}, "values": {"magnetic_order": "antiferromagnetic", "kind_of_order_is_decided_in_this_method": true, "net_moment_μB_per_formula_unit": 0.0, "site_moments_μB": {"Gd": [6.84, -6.84]}, "list_of_orders": [{"order": "the ground state's order (spins opposed in all of the Gd–Gd pairs at 3.86 Å and none at 8.17 Å)", "energy_meV_per_magnetic_atom": -1.8}, {"order": "spins opposed in all of the Gd–Gd pairs at 3.86 Å and all at 8.17 Å", "energy_meV_per_magnetic_atom": -1.8}, {"order": "spins opposed in half of the Gd–Gd pairs at 3.86 Å and all at 8.17 Å", "energy_meV_per_magnetic_atom": -1.0}, {"order": "spins opposed in half of the Gd–Gd pairs at 3.86 Å and none at 8.17 Å", "energy_meV_per_magnetic_atom": -1.0}, {"order": "parallel spins", "energy_meV_per_magnetic_atom": 0}]}, "ground_state": {"method": "r²SCAN+rVV10", "program": "dft", "energy_above_hull_meV_per_atom": 1}, "notes_on_the_results": {"notes": ["By their coarse meshes of k-points, the list's energies can be several meV off.", "Spins are opposed in all of the Gd–Gd pairs at 3.86 Å and in none at 5.45 Å. The spins form alternating (110) layers, 2.7 Å apart.", "This is the lowest state found from six collinear starts. The list's distances and energies, per Gd, are from rougher runs with fewer k-points, on the structure relaxed from parallel spins. With the full k-points, and relaxed only where that promised a gain, this state lies 1.8 meV per Gd below parallel spins. Relaxing this order promised next to no gain, so its structure is the one to which the parallel start relaxed. The list leaves out further states, from 0.0 up."]}}